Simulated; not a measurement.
{"formula": "Zr3Te", "space_group": "I-4", "property": "lattice thermal conductivity", "of": {"temperature_K": 300}, "method": {"name": "the phonons' Boltzmann equation with three-phonon, four-phonon and isotope scattering but none by electrons, and wave-like tunnelling between branches, on forces from r²SCAN", "program": "The DFT code, phono3py 4.13 and FourPhonon 1.3, with our own scripts for the force constants", "known_error": "In our test on six metals, against the lattice's part in published calculations that have the electrons' scattering, three came within 15% and three were about 2 to 4 times too high, and four carbides and nitrides that we checked for their high values were 4 to 9 times too high."}, "notes": ["The conductivity is a mean over directions, for the perfect lattice as it is at 0 K, whether or not that survives to this temperature.", "The force constants were fitted to the forces in 86 randomly displaced supercells, without the long-range forces of Born charges, which need a gap.", "In r²SCAN the crystal has no gap, or one of under 0.1 eV. Heat that electrons carry, which is most of a good metal's, is left out, and so is their scattering of phonons. In our test, InAs, InSb and black phosphorus, whose calculated gaps are under 0.1 eV, came within 13% of their measured conductivities. Cu, TiC and θ-TaN came within 15% of the lattice's part in published calculations that have that scattering, but W was 4 times as high. Al was about 2 to 3.5 times as high as published even without it. TiN, HfN, TaC and NbC, which were checked for their high values, were 4 to 9 times as high as published lattice parts.", "The strongest bonds set the cubic forces' share, which says little of a loosely held atom.", "The carriers' medians are weighted by the heat that each mode carries, and that of the free path needn't be the product of the other two. These medians follow whichever modes still carry the heat, so more scattering can raise them.", "Branches are counted from the lowest at each wavevector.", "The phonons' mesh has 450 wavevectors, and a listed mode's share of the heat is that of all its equivalent wavevectors together. The modes nearest Γ also stand for the longer waves that the mesh misses, so their shares, and those of the lowest frequencies, depend on the mesh.", "Tunnelling between branches is in the conductivity, and is left out of the shares of the heat and of the medians. Tunnelling isn't calculated again for any figure in grains, with one isotope or without four-phonon scattering.", "The grains' walls are taken to scatter every phonon.", "The heat capacity and the diffusivity too are the vibrations' alone.", "The supercells' electrons are smeared by 0.2 eV, which weakens any anomaly that comes from the Fermi surface.", "Wavevectors q are in the reciprocal axes of the conventional cell.", "The values leave out spin–orbit coupling."], "caution": "Some of these results are doubtful; see the notes after them.", "values": {"conductivity_W_per_m_K": 3.2, "conductivity_by_axis_W_per_m_K": {"a": 2.7, "b": 2.7, "c": 4.2}, "isotopically_pure_conductivity_W_per_m_K": 3.2, "conductivity_in_100_nm_grains_W_per_m_K": 2.1, "lattice_thermal_diffusivity_mm2_per_s": 1.8, "isochoric_heat_capacity_MJ_per_m3_K": 1.73, "heat_carriers": {"median_free_path_nm": 39, "median_speed_km_per_s": 2.3, "median_lifetime_ps": 15, "percent_of_heat_capacity_that_carries_half_the_heat": 0.82}, "frequency_below_which_heat_is_carried_cm-1": {"50%": 41, "90%": 113}, "percent_of_heat_by_frequency_cm-1": {"0 to 20": 10, "20 to 40": 31, "40 to 60": 28, "60 to 80": 10, "80 to 100": 6, "100 to 120": 7, "120 to 140": 3, "140 to 160": 2, "over 160": 3}, "percent_of_heat_by_branch": {"1": 21, "2": 25, "3": 25, "4": 3, "5": 2, "6": 1, "7 to 48": 22}, "modes_that_carry_the_most_heat": [{"branch": 3, "at": "q = (1/5, 0, 0)", "equivalent_wavevectors": 4, "frequency_cm-1": 28, "speed_km_per_s": 4.6, "lifetime_ps": 62, "percent_of_heat": 7.7}, {"branch": 3, "at": "q = (1/5, 0, 1/9)", "equivalent_wavevectors": 8, "frequency_cm-1": 41, "speed_km_per_s": 4.5, "lifetime_ps": 23, "percent_of_heat": 4.9}, {"branch": 3, "at": "q = (1/5, 1/5, 0)", "equivalent_wavevectors": 4, "frequency_cm-1": 41, "speed_km_per_s": 4.7, "lifetime_ps": 31, "percent_of_heat": 3.4}, {"branch": 2, "at": "q = (1/5, 0, 1/9)", "equivalent_wavevectors": 8, "frequency_cm-1": 23, "speed_km_per_s": 2.6, "lifetime_ps": 41, "percent_of_heat": 3.1}, {"branch": 3, "at": "q = (0, 0, 1/9)", "equivalent_wavevectors": 2, "frequency_cm-1": 33, "speed_km_per_s": 5.0, "lifetime_ps": 36, "percent_of_heat": 3.0}, {"branch": 2, "at": "q = (1/5, 0, 0)", "equivalent_wavevectors": 4, "frequency_cm-1": 15, "speed_km_per_s": 2.6, "lifetime_ps": 74, "percent_of_heat": 2.9}, {"branch": 3, "at": "q = (1/5, 1/5, 1/9)", "equivalent_wavevectors": 8, "frequency_cm-1": 48, "speed_km_per_s": 4.0, "lifetime_ps": 17, "percent_of_heat": 2.5}, {"branch": 1, "at": "q = (1/5, 0, 1/9)", "equivalent_wavevectors": 8, "frequency_cm-1": 21, "speed_km_per_s": 2.5, "lifetime_ps": 38, "percent_of_heat": 2.5}], "heat_capacity_weighted_anharmonic_linewidth_percent_of_frequency": 0.79, "cubic_forces_at_classical_thermal_displacements_percent_of_harmonic": 15, "four_phonon_percent_of_heat_carrying_phonons_scattering": 3, "tunnelling_percent_of_conductivity": 5}, "structure": {"cell": {"a": 11.391, "c": 5.665}, "sites": [["Zr", "8g", 0.0196, 0.1414, 0.2278], ["Zr", "8g", 0.0823, 0.6031, 0.0386], ["Zr", "8g", 0.1856, 0.7172, 0.487], ["Te", "8g", 0.0329, 0.2113, 0.7265]], "relaxed_in": "r²SCAN", "starting_structure": "a calculated one from the Materials Project"}, "ground_state": {"method": "r²SCAN", "program": "dft", "energy_above_hull_meV_per_atom": 0, "magnetic_order": "none"}, "notes_on_the_results": {"notes": ["Its phonons live so long that scattering by electrons, which is left out, may well dominate. So the conductivity may be several times too high, and fall too fast with temperature.", "The conductivity would be 4% higher without four-phonon scattering, and 1% lower in the relaxation-time approximation.", "Our own correction for the longest sound waves, which phono3py's mesh samples poorly, gives 14% of the conductivity.", "A separate calculation of its harmonic spectrum, by frozen waves, found no imaginary mode at its own wavevectors."]}, "run_times": {"this_property": ["Drawing of randomly displaced supercells: 2 s on 4 vCPUs (AMD EPYC).", "r²SCAN single point, 90 runs: from 20 s (48 atoms, 15 k-points) to 3.0 min (80 atoms, 32 k-points) on 16 vCPUs (AMD EPYC), summing to 1.8 h.", "phono3py and FourPhonon, phonon Boltzmann transport with three-phonon scattering and randomly sampled four-phonon processes, after a fit of force constants to given forces (16 atoms, 450 three-phonon q-points): 6.3 min on 16 vCPUs (Intel Xeon).", "Together these used 30 vCPU-hours."]}}